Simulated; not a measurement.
{"formula": "MgO", "space_group": "Fm-3m", "property": "the electronic and static permittivities, Born charges and optical vibrations at Γ", "method": {"name": "the dielectric response, starting from the crystal as relaxed in B3LYP", "program": "our DFT code", "run_in": "B3LYP", "as_run": ["Our DFT code calculated the response to a field and the vibrations at Γ by perturbation theory in B3LYP, for the relaxed crystal."], "by_quantity": ["birefringence: B3LYP, of the electrons alone, at long wavelengths; in size", "refractive index: B3LYP, of the electrons alone, at long wavelengths"], "in_general": "Perturbation theory gives the electronic permittivity and, except in most magnets, the Born charges. Where it can't take the ground state's functional, another stands in. Harmonic vibrations give the ions' part. Against measurements, r²SCAN's electronic permittivity was typically 5% off (HSE06's 2%), at worst 31% high or 66% low, and the top frequency 3%. Across 120 crystals, r²SCAN's static permittivity was typically 4% off below 20, and 21% above. Our DFT code gives the electrons' response and force constants. A repeat uses VASP. Our own scripts take slopes where runs give only forces or Berry phases, impose symmetry and sum rules, find the modes, and apply Gonze and Lee's formulas."}, "notes": ["Our DFT code calculated the response to a field and the vibrations at Γ by perturbation theory in B3LYP, for the relaxed crystal."], "structure": {"cell": {"a": 4.223}, "sites": [["Mg", "4a", 0, 0, 0], ["O", "4b", 0.5, 0.5, 0.5]], "relaxed_in": "B3LYP", "starting_structure": "a measured one from the Crystallography Open Database"}, "values": {"electronic_permittivity": 2.92, "static_permittivity": 10.7, "refractive_index": 1.708, "birefringence": 0, "lowest_optical_vibration_at_Γ_in_cm⁻¹": 372, "highest_vibration_at_Γ_without_the_longitudinal_shift_in_cm⁻¹": 372, "highest_vibration_at_Γ_with_the_longitudinal_shift_in_cm⁻¹": 715}, "notes_on_the_results": {"notes": ["Electronic permittivity ε∞, with the ions held: 2.92. Well below the gap and above the vibrations, the mean gives a refractive index of 1.708.", "Born charges in e, as means over directions: Mg +2.00, O −2.00.", "Static permittivity, with the ions free and the cell held: 10.7. The ions' part comes from the vibration at 372 cm⁻¹, whose kinetic energy is 60% O and 40% Mg.", "Optical vibrations at Γ, without the longitudinal shift, in cm⁻¹: 372* (×3). Those marked * are infrared-active. With the field that a long polar wave brings, the highest frequency in any direction is 715 cm⁻¹."]}, "run_times": {"this_calculation": ["Our DFT code, B3LYP DFPT Γ-point phonons with their ground state (2 atoms, 8×8×8 k-mesh): 9 s on 16 vCPUs (Intel Xeon).", "Our DFT code, B3LYP single point (2 atoms, 5×5×5 k-mesh): 2 s on 16 vCPUs (Intel Xeon).", "Our DFT code, B3LYP DFPT permittivity and Born charges with their ground state (2 atoms, 5×5×5 k-mesh): 2 s on 16 vCPUs (Intel Xeon).", "Together these used 3.5 vCPU-minutes."]}}